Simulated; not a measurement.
{"formula": "Ba3SrZn2", "space_group": "P4mm", "property": "plasma frequency and Fermi velocity", "method": {"name": "r²SCAN+rVV10", "program": "The DFT code and BoltzTraP2 26.3.1", "known_error": "In our tests on 28 metals, its plasma frequencies missed the measured ones by 13% in the median and were mostly too high, most of all in the magnets Fe and FeSn, at 1.7 and 2.6 times the measured."}, "notes": ["BoltzTraP2 interpolated the bands from 306 irreducible k-points. The sums over the Fermi surface are at 300 K, without spin–orbit coupling. The plasma frequency is Drude's, unscreened. All electrons are taken to have one mean free path λ, which isn't calculated. Correlations that make electrons heavier are left out.", "These are the figures of the magnetic order that is given, and can change much with that order."], "caution": "The crystal's structure or ground state is in some doubt; see the notes after the results.", "values": {"plasma_frequency_eV": 3.04, "rms_fermi_velocity_1e5_m_per_s": 4.09, "resistivity_times_mean_free_path_1e-16_ohm_m2": 23.1, "lowest_plasma_frequency_eV": 2.09, "highest_plasma_frequency_eV": 3.41, "resistivity_times_mean_free_path_along_best_axis_1e-16_ohm_m2": 18.5, "resistivity_times_mean_free_path_along_worst_axis_1e-16_ohm_m2": 46.3}, "structure": {"cell": {"a": 4.066, "c": 14.908}, "sites": [["Ba", "1a", 0, 0, 0], ["Ba", "1a", 0, 0, 0.256], ["Ba", "1b", 0.5, 0.5, 0.5094], ["Sr", "1b", 0.5, 0.5, 0.7606], ["Zn", "1a", 0, 0, 0.6419], ["Zn", "1b", 0.5, 0.5, 0.1293]], "relaxed_in": "r²SCAN+rVV10", "starting_structure": "a calculated one from the Open Quantum Materials Database"}, "ground_state": {"method": "r²SCAN+rVV10", "program": "dft", "energy_above_hull_meV_per_atom": 3, "magnetic_order": "antiferromagnetic", "kind_of_order_is_decided_in_this_method": false}, "notes_on_the_results": {"notes": ["The plasma frequency is 3.41 eV in the ab plane and 2.09 along c, with a root mean square of 3.04. On their own k-mesh, these sums have 0.86 states per eV and atom at the Fermi level.", "The resistivity times λ is 18.5 × 10⁻¹⁶ Ω m² in the ab plane and 46.3 along c, with a harmonic mean of 23.1.", "The remaining notes are on the crystal's structure and ground state.", "The magnetic order is undecided, since the lowest states are too close to rank with confidence. Only some starts reach its moments, and DFT often gives such a metal moments that the real one lacks, so this one's may not be real."]}, "run_times": {"this_property": ["r²SCAN+rVV10 single point with band energies, 7 runs (12 atoms, 196 k-points, spin-polarised): from 49 s (bands at 28 k-points) to 2.8 min (bands at 320 k-points) on 16 vCPUs (AMD EPYC), summing to 13 min.", "BoltzTraP2, band interpolation and Boltzmann transport, 4 runs (12 atoms): from 4 s (20 bands, 28 irreducible k-points) to 8 s (22 bands, 306 irreducible k-points) on 4 vCPUs (AMD EPYC), summing to 23 s.", "Together these used 3.6 vCPU-hours."]}}